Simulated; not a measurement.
{"series": "cyclo[C(CC)CHCHCHCH]*, on the clean faces of conductors", "what_changes": "the face", "about": "These values are gathered from the members' own records, and the series may have further members that aren't given here. A pair of members is compared in the methods that have both. The methods disagree on it if two put it in opposite orders, each by more than any stated margin, and it's otherwise too close to tell if one is within that margin. Signs are counted likewise. A percentage is null where the mean size is within the margin. Agreement between methods doesn't show that they're right.", "quantities": [{"quantity": "the energy of 7 CH4(g) → cyclo[C(CC)CHCHCHCH]* + 12 H2(g), in eV", "methods_and_checks": ["Plane-wave PAW DFT. rev-vdW-DF2 made the structures and vibrations, from starts that learned potentials proposed, and r²SCAN+rVV10, optB88-vdW and RPBE are single points on those structures. optB88-vdW is close kin to rev-vdW-DF2, so their agreement shows little, and RPBE has no dispersion, so it binds large fragments too weakly. A star marks what is adsorbed. Each fragment is alone in its cell on a clean face, where a film that grows is crowded and rough. Energies are electronic, with no zero-point energy unless they say so. Against 9 binding energies of H, O and small molecules on Ru, Rh and Ir, derived from measurements, the mean absolute error was 0.33 eV (29% of the mean size) in rev-vdW-DF2, 0.49 (43%) in r²SCAN+rVV10, 0.33 (29%) in optB88-vdW and 0.29 (25%) in RPBE. In rev-vdW-DF2, all of them were too strong. RPBE's error is mostly that of NH₃ and two alkanes, which it binds too weakly or not at all. In rev-vdW-DF2, 7 differences between them of over 0.2 eV (0.61 on average) were 25% off, and 100% had the right sign. So rev-vdW-DF2 missed our pass mark (0.2 eV and 25%, with differences under 50% off and 85% right in sign). Trends between faces are barely tested. No measured case had a halogen, a precursor or a large ligand, or was on Mo or a compound."], "members": [{"member": "Mo(110)", "rev-vdW-DF2": 5.76, "r²SCAN+rVV10": 6.57, "optB88-vdW": 5.94, "RPBE": 8.17}, {"member": "RuAl(110)", "rev-vdW-DF2": 7.31, "r²SCAN+rVV10": 8.15, "optB88-vdW": 7.53, "RPBE": 9.67}], "agreement": {"margin": 0.05, "all methods but RPBE": {"on_each_member's_sign": {"agree": 2, "disagree": 0}, "on_each_pair's_order": {"agree": 1, "disagree": 0}}, "all methods": {"on_each_member's_sign": {"agree": 2, "disagree": 0}, "on_each_pair's_order": {"agree": 1, "disagree": 0}}, "r²SCAN+rVV10 against rev-vdW-DF2": {"on_each_member's_sign": {"agree": 2, "disagree": 0}, "on_each_pair's_order": {"agree": 1, "disagree": 0}, "mean_difference": 0.825, "mean_absolute_difference_as_percent_of_the_mean_size": 12.6, "mean_absolute_difference_in_changes_between_members_as_percent_of_their_mean_size": 1.9}, "optB88-vdW against rev-vdW-DF2": {"on_each_member's_sign": {"agree": 2, "disagree": 0}, "on_each_pair's_order": {"agree": 1, "disagree": 0}, "mean_difference": 0.2, "mean_absolute_difference_as_percent_of_the_mean_size": 3.1, "mean_absolute_difference_in_changes_between_members_as_percent_of_their_mean_size": 2.6}, "RPBE against rev-vdW-DF2": {"on_each_member's_sign": {"agree": 2, "disagree": 0}, "on_each_pair's_order": {"agree": 1, "disagree": 0}, "mean_difference": 2.39, "mean_absolute_difference_as_percent_of_the_mean_size": 36.5, "mean_absolute_difference_in_changes_between_members_as_percent_of_their_mean_size": 3.2}}}]}